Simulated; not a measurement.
{"formula": "GdFe3(BO3)4", "space_group": "R32", "property": "the elastic constants, and the bulk, shear and Young's moduli", "method": {"name": "small strains, starting from the crystal as relaxed in BEEF-vdW", "program": "VASP 6.6.1", "run_in": "BEEF-vdW", "as_run": ["VASP strained the relaxed crystal, in BEEF-vdW."], "by_quantity": ["bulk modulus: BEEF-vdW, Hill's mean"], "in_general": "The cell is strained slightly along each independent direction, its atoms are relaxed, and the elastic constants are read from the stresses, in the ground state's own method and magnetic order. The moduli are Hill's means for a dense polycrystal at 0 K. They say how a perfect crystal gives at first, and nothing of when it yields or breaks. Our DFT code, VASP or ABINIT gives the forces and stresses, and our own scripts fit the constants to them. Outside our DFT code they also relax the atoms, and they correct VASP's stress for its cutoff."}, "notes": ["VASP strained the relaxed crystal, in BEEF-vdW."], "structure": {"cell": {"a": 9.669, "c": 7.731}, "sites": [["Gd", "3a", 0, 0, 0], ["Fe", "9d", 0.5478, 0, 0], ["B", "3b", 0, 0, 0.5], ["B", "9e", 0.4495, 0, 0.5], ["O", "9e", 0.5925, 0, 0.5], ["O", "9e", 0.8567, 0, 0.5], ["O", "18f", 0.0227, 0.2108, 0.1824]], "relaxed_in": "BEEF-vdW", "starting_structure": "a measured one from the Crystallography Open Database"}, "values": {"bulk_modulus_in_GPa": 150, "shear_modulus_in_GPa": 49, "Young's_modulus_in_GPa": 132}, "notes_on_the_results": {"notes": ["Elastic constants in GPa (atoms relaxed under strains of about 1%, x along a and y in the plane of a and b): C₁₁ = 278, C₁₂ = 161, C₁₃ = 88.7, C₃₃ = 181, C₄₄ = 39.8, C₁₄ = 19.2.", "A polycrystal, by Hill's mean: bulk modulus 150 GPa, shear modulus 48.9 GPa, Young's modulus 132 GPa, Poisson's ratio 0.35."]}, "run_times": {"this_calculation": ["The learned potential PET-OMat, finite-difference Hessian to precondition DFT's relaxation, 5 runs (40 atoms): 12 to 19 s each on 4 vCPUs (AMD EPYC), summing to 88 s.", "VASP, BEEF-vdW relaxation in a fixed cell for the elastic constants, 5 runs (40 atoms, 50 k-points, spin-polarised): from 2.2 h (5 steps) to 3.1 h (6 steps) on 32 vCPUs, summing to 14 h.", "Together these used 436 vCPU-hours."]}}